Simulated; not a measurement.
{"formula": "MgTi2O5", "space_group": "Cmcm", "property": "the elastic constants, and the bulk, shear and Young's moduli", "method": {"name": "small strains, starting from the crystal as relaxed in r²SCAN", "program": "our DFT code", "run_in": "r²SCAN", "as_run": ["Our DFT code strained the relaxed crystal, in r²SCAN."], "in_general": "The cell is strained slightly along each independent direction, its atoms are relaxed, and the elastic constants are read from the stresses, in the ground state's own method and magnetic order. The moduli are Hill's means for a dense polycrystal at 0 K. They say how a perfect crystal gives at first, and nothing of when it yields or breaks. Our DFT code, VASP or ABINIT gives the forces and stresses, and our own scripts fit the constants to them. Outside our DFT code they also relax the atoms, and they correct VASP's stress for its cutoff.", "caveats": ["Real samples have Mg and Ti partly exchanged. This is the fully ordered structure."]}, "notes": ["Our DFT code strained the relaxed crystal, in r²SCAN."], "values": {"bulk_modulus_in_GPa": 178, "shear_modulus_in_GPa": 79, "Young's_modulus_in_GPa": 207}, "structure": {"cell": {"a": 3.728, "b": 9.724, "c": 10.015}, "sites": [["Mg", "4c", 0, 0.196, 0.25], ["Ti", "8f", 0, 0.1328, 0.5672], ["O", "4c", 0, 0.7833, 0.25], ["O", "8f", 0, 0.0465, 0.113], ["O", "8f", 0, 0.3137, 0.0623]], "relaxed_in": "r²SCAN", "starting_structure": "a calculated one from the Materials Project"}, "notes_on_the_results": {"notes": ["Elastic constants in GPa (atoms relaxed under strains of about 1%, x along a and y in the plane of a and b): C₁₁ = 331, C₁₂ = 158, C₁₃ = 112, C₂₂ = 295, C₂₃ = 93.7, C₃₃ = 269, C₄₄ = 82.4, C₅₅ = 90.5, C₆₆ = 55.3.", "A polycrystal, by Hill's mean: bulk modulus 178 GPa, shear modulus 79.3 GPa, Young's modulus 207 GPa, Poisson's ratio 0.31."]}, "run_times": {"this_calculation": ["Our DFT code, r²SCAN relaxation in a fixed cell for the elastic constants, 7 runs (16 atoms, 108 k-points): from 24 s to 68 s (both of those: 6 steps) on 16 vCPUs (Intel Xeon), summing to 4.5 min."]}}